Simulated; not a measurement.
{"material": "amorphous Y₂O₃ on 4H-SiC", "family": "amorphous insulators on GaN and silicon carbide", "design": {"channel": "4H-SiC", "host": "Y", "guest": null, "share": 0.3, "nitrogen": 0}, "what": "one periodic stack of amorphous Y₂O₃ and 4H-SiC(0001), with two interfaces", "formula": "Y36C120H24O66Si120", "method": "Quenched from the melt with the learned potential PET-MAD, and partly relaxed in r²SCAN with the channel's inner planes held. The barriers use this stack's line-up, HSE06 edges for the channel, and dielectric-dependent PBE0 edges for the vibrating glass. The channel is two mirrored halves, whose backs are capped with hydrogen and face each other across a gap.", "check_against_measurements": {"summary": "Barriers for holes were compared with 18 photoemission values from three groups, mostly of simple oxides on GaN. A change of insulator within one group's values was 0.63 eV off, against 1.03 eV for predicting no change, but among the metal oxides alone it was hardly better than predicting no change. Barriers for electrons failed the same check (1.6 eV off, no better than no change), and oxynitrides, the interface's own dipole and the other properties are unchecked.", "properties": {"barrier for holes": {"bar": "missed, with an error in a change of 0.63 eV, where 0.5 was allowed and predicting no change gives 1.03", "least_change_taken_as_resolved": "0.65 eV"}}, "failed": {"barrier for electrons": "an error in a change of 1.63 eV, against a bar of 0.50 and 1.60 for predicting no change"}}, "caveats": ["The hybrid's gaps of these glasses can miss those of real films by about 2 eV either way. Silica's is 9.9 eV against a measured 8.9 (Afanas'ev and Stesmans, 2000), and MgO's barriers on GaN are 2.3 eV for holes and 0.1 for electrons, against a measured 1.2 and 2.8 (Supardan and colleagues, 2019)."], "caution": "Some of these results are doubtful; see the notes after them.", "quench_ps": 13.8, "barriers_ev": {"electrons": -0.354, "holes": 2.678}, "r2scan_gap_at_one_k_point_ev": 2.443, "largest_force_left_ev_angstrom": 0.145, "structure_from_learned_potential": {"lattice_angstrom": [[9.228, 5.328, 0.0], [-9.228, 5.328, 0.0], [0.0, 0.0, 45.144]], "sites_fractional": [["Si", 0.0029, 0.5015, 0.6091], ["Si", 0.1686, 0.8349, 0.6063], ["Si", 0.002, 0.9999, 0.6068], ["Si", 0.1676, 0.3336, 0.6085], ["Si", 0.3384, 0.6666, 0.6066], ["Si", 0.3327, 0.1672, 0.606], ["Si", 0.5019, 0.5013, 0.6061], ["Si", 0.6669, 0.8302, 0.6066], ["Si", 0.4966, 0.9966, 0.6067], ["Si", 0.6664, 0.332, 0.6084], ["Si", 0.837, 0.6682, 0.6078], ["Si", 0.8312, 0.1618, 0.6081], ["C", 0.1688, 0.6662, 0.5939], ["C", 0.3332, 0.0008, 0.5924], ["C", 0.1666, 0.1678, 0.593], ["C", 0.3335, 0.4986, 0.593], ["C", 0.5017, 0.833, 0.5926], ["C", 0.502, 0.3332, 0.5933], ["C", 0.6699, 0.6659, 0.5927], ["C", 0.834, 0.9985, 0.5933], ["C", 0.6662, 0.1658, 0.5941], ["C", 0.8348, 0.499, 0.5947], ["C", 0.0014, 0.8333, 0.5929], ["C", 0.999, 0.3328, 0.5948], ["Si", 0.1667, 0.6662, 0.5516], ["Si", 0.3331, 0.0001, 0.551], ["Si", 0.1664, 0.167, 0.5513], ["Si", 0.333, 0.4995, 0.5513], ["Si", 0.5003, 0.8332, 0.5511], ["Si", 0.5006, 0.3333, 0.5513], ["Si", 0.6675, 0.6666, 0.5512], ["Si", 0.8334, 0.9999, 0.5514], ["Si", 0.6668, 0.1668, 0.5518], ["Si", 0.8335, 0.4996, 0.552], ["Si", 0.9999, 0.8333, 0.5512], ["Si", 0.9997, 0.3334, 0.5521], ["C", 0.1667, 0.5, 0.5374], ["C", 0.3333, 0.8333, 0.5374], ["C", 0.1667, 1.0, 0.5374], ["C", 0.3333, 0.3333, 0.5374], ["C", 0.5, 0.6667, 0.5374], ["C", 0.5, 0.1667, 0.5374], ["C", 0.6667, 0.5, 0.5374], ["C", 0.8333, 0.8333, 0.5374], ["C", 0.6667, 1.0, 0.5374], ["C", 0.8333, 0.3333, 0.5374], ["C", 0.0, 0.6667, 0.5374], ["C", 0.0, 0.1667, 0.5374], ["Si", 0.1667, 0.5, 0.4955], ["Si", 0.3333, 0.8333, 0.4955], ["Si", 0.1667, 1.0, 0.4955], ["Si", 0.3333, 0.3333, 0.4955], ["Si", 0.5, 0.6667, 0.4955], ["Si", 0.5, 0.1667, 0.4955], ["Si", 0.6667, 0.5, 0.4955], ["Si", 0.8333, 0.8333, 0.4955], ["Si", 0.6667, 1.0, 0.4955], ["Si", 0.8333, 0.3333, 0.4955], ["Si", 0.0, 0.6667, 0.4955], ["Si", 0.0, 0.1667, 0.4955], ["C", 0.1667, 0.6667, 0.4815], ["C", 0.3333, 0.0, 0.4815], ["C", 0.1667, 0.1667, 0.4815], ["C", 0.3333, 0.5, 0.4815], ["C", 0.5, 0.8333, 0.4815], ["C", 0.5, 0.3333, 0.4815], ["C", 0.6667, 0.6667, 0.4815], ["C", 0.8333, 0.0, 0.4815], ["C", 0.6667, 0.1667, 0.4815], ["C", 0.8333, 0.5, 0.4815], ["C", 0.0, 0.8333, 0.4815], ["C", 0.0, 0.3333, 0.4815], ["Si", 0.1667, 0.6667, 0.4397], ["Si", 0.3333, 0.0, 0.4397], ["Si", 0.1667, 0.1667, 0.4397], ["Si", 0.3333, 0.5, 0.4397], ["Si", 0.5, 0.8333, 0.4397], ["Si", 0.5, 0.3333, 0.4397], ["Si", 0.6667, 0.6667, 0.4397], ["Si", 0.8333, 0.0, 0.4397], ["Si", 0.6667, 0.1667, 0.4397], ["Si", 0.8333, 0.5, 0.4397], ["Si", 0.0, 0.8333, 0.4397], ["Si", 0.0, 0.3333, 0.4397], ["C", 1.0, 0.5, 0.4259], ["C", 0.1667, 0.8333, 0.4259], ["C", 0.0, 0.0, 0.4259], ["C", 0.1667, 0.3333, 0.4259], ["C", 0.3333, 0.6667, 0.4259], ["C", 0.3333, 0.1667, 0.4259], ["C", 0.5, 0.5, 0.4259], ["C", 0.6667, 0.8333, 0.4259], ["C", 0.5, 1.0, 0.4259], ["C", 0.6667, 0.3333, 0.4259], ["C", 0.8333, 0.6667, 0.4259], ["C", 0.8333, 0.1667, 0.4259], ["Si", 1.0, 0.5, 0.3839], ["Si", 0.1667, 0.8333, 0.3839], ["Si", 0.0, 0.0, 0.3839], ["Si", 0.1667, 0.3333, 0.3839], ["Si", 0.3333, 0.6667, 0.3839], ["Si", 0.3333, 0.1667, 0.3839], ["Si", 0.5, 0.5, 0.3839], ["Si", 0.6667, 0.8333, 0.3839], ["Si", 0.5, 1.0, 0.3839], ["Si", 0.6667, 0.3333, 0.3839], ["Si", 0.8333, 0.6667, 0.3839], ["Si", 0.8333, 0.1667, 0.3839], ["C", 0.1667, 0.6667, 0.37], ["C", 0.3333, 0.0, 0.37], ["C", 0.1667, 0.1667, 0.37], ["C", 0.3333, 0.5, 0.37], ["C", 0.5, 0.8333, 0.37], ["C", 0.5, 0.3333, 0.37], ["C", 0.6667, 0.6667, 0.37], ["C", 0.8333, 0.0, 0.37], ["C", 0.6667, 0.1667, 0.37], ["C", 0.8333, 0.5, 0.37], ["C", 0.0, 0.8333, 0.37], ["C", 0.0, 0.3333, 0.37], ["H", 0.1667, 0.6667, 0.3463], ["H", 0.3333, 0.0, 0.3463], ["H", 0.1667, 0.1667, 0.3463], ["H", 0.3333, 0.5, 0.3463], ["H", 0.5, 0.8333, 0.3463], ["H", 0.5, 0.3333, 0.3463], ["H", 0.6667, 0.6667, 0.3463], ["H", 0.8333, 0.0, 0.3463], ["H", 0.6667, 0.1667, 0.3463], ["H", 0.8333, 0.5, 0.3463], ["H", 0.0, 0.8333, 0.3463], ["H", 0.0, 0.3333, 0.3463], ["Si", 0.0001, 0.5013, 0.999], ["Si", 0.1657, 0.8356, 0.9996], ["Si", 0.0029, 0.0048, 0.9995], ["Si", 0.1621, 0.3327, 0.001], ["Si", 0.3334, 0.6712, 0.0012], ["Si", 0.3349, 0.1724, 0.9986], ["Si", 0.4994, 0.5026, 0.0005], ["Si", 0.6668, 0.8352, 0.9986], ["Si", 0.4975, 0.0009, 0.0001], ["Si", 0.6679, 0.3347, 0.9989], ["Si", 0.8323, 0.672, 0.9988], ["Si", 0.8315, 0.1659, 0.0002], ["C", 0.1655, 0.6691, 0.0139], ["C", 0.3317, 0.003, 0.0133], ["C", 0.1684, 0.1694, 0.0142], ["C", 0.3315, 0.5015, 0.0139], ["C", 0.5013, 0.8363, 0.014], ["C", 0.5016, 0.3359, 0.0133], ["C", 0.6662, 0.6689, 0.0136], ["C", 0.8339, 0.0006, 0.0135], ["C", 0.6653, 0.1678, 0.0137], ["C", 0.8332, 0.5033, 0.0126], ["C", 0.9997, 0.8359, 0.0133], ["C", 0.9968, 0.3342, 0.0142], ["Si", 0.1662, 0.6671, 0.0557], ["Si", 0.3328, 0.0006, 0.0554], ["Si", 0.1671, 0.1669, 0.0557], ["Si", 0.3331, 0.5002, 0.0558], ["Si", 0.5006, 0.834, 0.0557], ["Si", 0.5004, 0.3335, 0.0554], ["Si", 0.6669, 0.6672, 0.0555], ["Si", 0.8334, 0.9998, 0.0554], ["Si", 0.6664, 0.167, 0.0556], ["Si", 0.8332, 0.5006, 0.0551], ["Si", 0.9998, 0.8337, 0.0554], ["Si", 0.9992, 0.3335, 0.0558], ["C", 0.1667, 0.5, 0.0696], ["C", 0.3333, 0.8333, 0.0696], ["C", 0.1667, 1.0, 0.0696], ["C", 0.3333, 0.3333, 0.0696], ["C", 0.5, 0.6667, 0.0696], ["C", 0.5, 0.1667, 0.0696], ["C", 0.6667, 0.5, 0.0696], ["C", 0.8333, 0.8333, 0.0696], ["C", 0.6667, 1.0, 0.0696], ["C", 0.8333, 0.3333, 0.0696], ["C", 0.0, 0.6667, 0.0696], ["C", 0.0, 0.1667, 0.0696], ["Si", 0.1667, 0.5, 0.1115], ["Si", 0.3333, 0.8333, 0.1115], ["Si", 0.1667, 1.0, 0.1115], ["Si", 0.3333, 0.3333, 0.1115], ["Si", 0.5, 0.6667, 0.1115], ["Si", 0.5, 0.1667, 0.1115], ["Si", 0.6667, 0.5, 0.1115], ["Si", 0.8333, 0.8333, 0.1115], ["Si", 0.6667, 1.0, 0.1115], ["Si", 0.8333, 0.3333, 0.1115], ["Si", 0.0, 0.6667, 0.1115], ["Si", 0.0, 0.1667, 0.1115], ["C", 0.1667, 0.6667, 0.1255], ["C", 0.3333, 0.0, 0.1255], ["C", 0.1667, 0.1667, 0.1255], ["C", 0.3333, 0.5, 0.1255], ["C", 0.5, 0.8333, 0.1255], ["C", 0.5, 0.3333, 0.1255], ["C", 0.6667, 0.6667, 0.1255], ["C", 0.8333, 0.0, 0.1255], ["C", 0.6667, 0.1667, 0.1255], ["C", 0.8333, 0.5, 0.1255], ["C", 0.0, 0.8333, 0.1255], ["C", 0.0, 0.3333, 0.1255], ["Si", 0.1667, 0.6667, 0.1673], ["Si", 0.3333, 0.0, 0.1673], ["Si", 0.1667, 0.1667, 0.1673], ["Si", 0.3333, 0.5, 0.1673], ["Si", 0.5, 0.8333, 0.1673], ["Si", 0.5, 0.3333, 0.1673], ["Si", 0.6667, 0.6667, 0.1673], ["Si", 0.8333, 0.0, 0.1673], ["Si", 0.6667, 0.1667, 0.1673], ["Si", 0.8333, 0.5, 0.1673], ["Si", 0.0, 0.8333, 0.1673], ["Si", 0.0, 0.3333, 0.1673], ["C", 1.0, 0.5, 0.1811], ["C", 0.1667, 0.8333, 0.1811], ["C", 0.0, 0.0, 0.1811], ["C", 0.1667, 0.3333, 0.1811], ["C", 0.3333, 0.6667, 0.1811], ["C", 0.3333, 0.1667, 0.1811], ["C", 0.5, 0.5, 0.1811], ["C", 0.6667, 0.8333, 0.1811], ["C", 0.5, 1.0, 0.1811], ["C", 0.6667, 0.3333, 0.1811], ["C", 0.8333, 0.6667, 0.1811], ["C", 0.8333, 0.1667, 0.1811], ["Si", 1.0, 0.5, 0.2231], ["Si", 0.1667, 0.8333, 0.2231], ["Si", 0.0, 0.0, 0.2231], ["Si", 0.1667, 0.3333, 0.2231], ["Si", 0.3333, 0.6667, 0.2231], ["Si", 0.3333, 0.1667, 0.2231], ["Si", 0.5, 0.5, 0.2231], ["Si", 0.6667, 0.8333, 0.2231], ["Si", 0.5, 1.0, 0.2231], ["Si", 0.6667, 0.3333, 0.2231], ["Si", 0.8333, 0.6667, 0.2231], ["Si", 0.8333, 0.1667, 0.2231], ["C", 0.1667, 0.6667, 0.2371], ["C", 0.3333, 0.0, 0.2371], ["C", 0.1667, 0.1667, 0.2371], ["C", 0.3333, 0.5, 0.2371], ["C", 0.5, 0.8333, 0.2371], ["C", 0.5, 0.3333, 0.2371], ["C", 0.6667, 0.6667, 0.2371], ["C", 0.8333, 0.0, 0.2371], ["C", 0.6667, 0.1667, 0.2371], ["C", 0.8333, 0.5, 0.2371], ["C", 0.0, 0.8333, 0.2371], ["C", 0.0, 0.3333, 0.2371], ["H", 0.1667, 0.6667, 0.2608], ["H", 0.3333, 0.0, 0.2608], ["H", 0.1667, 0.1667, 0.2608], ["H", 0.3333, 0.5, 0.2608], ["H", 0.5, 0.8333, 0.2608], ["H", 0.5, 0.3333, 0.2608], ["H", 0.6667, 0.6667, 0.2608], ["H", 0.8333, 0.0, 0.2608], ["H", 0.6667, 0.1667, 0.2608], ["H", 0.8333, 0.5, 0.2608], ["H", 0.0, 0.8333, 0.2608], ["H", 0.0, 0.3333, 0.2608], ["O", 0.1739, 0.8399, 0.6426], ["O", 0.7602, 0.5564, 0.9084], ["O", 0.3493, 0.6679, 0.6429], ["Y", 0.4317, 0.1629, 0.8592], ["Y", 0.7172, 0.7566, 0.9238], ["O", 0.5386, 0.6446, 0.7542], ["O", 0.3289, 0.1706, 0.6424], ["O", 0.4265, 0.391, 0.8397], ["O", 0.7265, 0.779, 0.8665], ["O", 0.7888, 0.0666, 0.7518], ["O", 0.5773, 0.9232, 0.9089], ["O", 0.4026, 0.6688, 0.8403], ["O", 0.2039, 0.0822, 0.8481], ["Y", 0.6685, 0.3506, 0.8015], ["O", 0.0617, 0.2836, 0.7255], ["O", 0.1506, 0.3283, 0.965], ["O", 0.934, 0.8063, 0.7508], ["O", 0.2426, 0.1551, 0.7575], ["Y", 0.3116, 0.4993, 0.9373], ["Y", 0.8342, 0.4991, 0.6763], ["O", 0.0137, 0.0245, 0.6981], ["Y", 0.2039, 0.6902, 0.6725], ["Y", 0.8068, 0.0795, 0.8003], ["O", 0.8222, 0.1456, 0.6445], ["O", 0.4474, 0.1511, 0.8029], ["Y", 0.1777, 0.0142, 0.9322], ["O", 0.4753, 0.1772, 0.9067], ["O", 0.1646, 0.8258, 0.7029], ["Y", 0.97, 0.637, 0.9333], ["Y", 0.1162, 0.4989, 0.803], ["Y", 0.9927, 0.1782, 0.9308], ["Y", 0.4328, 0.145, 0.7455], ["Y", 0.7274, 0.5747, 0.8606], ["Y", 0.0073, 0.0491, 0.7468], ["O", 0.8689, 0.32, 0.7985], ["O", 0.652, 0.3424, 0.7527], ["O", 0.4015, 0.938, 0.8532], ["O", 0.0891, 0.4711, 0.8519], ["O", 0.5841, 0.8741, 0.7978], ["O", 0.963, 0.7205, 0.857], ["O", 0.0043, 0.5068, 0.963], ["Y", 0.2786, 0.4699, 0.7376], ["O", 0.6673, 0.8312, 0.9627], ["O", 0.4903, 0.9967, 0.964], ["Y", 0.8903, 0.3398, 0.7405], ["O", 0.4855, 0.9882, 0.6424], ["O", 0.6877, 0.5614, 0.802], ["O", 0.6839, 0.3414, 0.8512], ["Y", 0.4771, 0.3368, 0.6728], ["O", 0.6462, 0.8918, 0.6975], ["Y", 0.8641, 0.3005, 0.8616], ["Y", 0.0063, 0.2209, 0.6777], ["O", 0.163, 0.3325, 0.6445], ["O", 0.197, 0.309, 0.9059], ["O", 0.0054, 0.997, 0.6432], ["Y", 0.5429, 0.382, 0.9308], ["O", 0.3392, 0.1816, 0.9621], ["Y", 0.8263, 0.8378, 0.6738], ["O", 0.0109, 0.5164, 0.6464], ["O", 0.8345, 0.6841, 0.962], ["O", 0.3976, 0.9253, 0.7547], ["Y", 0.3119, 0.4739, 0.8697], ["O", 0.0091, 0.0847, 0.7995], ["O", 0.4989, 0.5478, 0.905], ["O", 0.663, 0.3327, 0.6458], ["O", 0.4444, 0.1378, 0.6972], ["O", 0.9644, 0.9664, 0.9067], ["O", 0.3332, 0.6612, 0.7077], ["Y", 0.3945, 0.9091, 0.8041], ["O", 0.1798, 0.7266, 0.8076], ["O", 0.3856, 0.426, 0.7016], ["O", 0.2793, 0.4352, 0.7898], ["Y", 0.6595, 0.1425, 0.9326], ["O", 0.3327, 0.6763, 0.9649], ["Y", 0.4904, 0.6477, 0.6776], ["Y", 0.6344, 0.0858, 0.6764], ["O", 0.1642, 0.8368, 0.9626], ["O", 0.5016, 0.504, 0.6421], ["Y", 0.9753, 0.9329, 0.8595], ["Y", 0.5054, 0.6082, 0.8039], ["Y", 0.2497, 0.2128, 0.8058], ["O", 0.4941, 0.5031, 0.9641], ["O", 0.166, 0.8245, 0.9061], ["Y", 0.1932, 0.0023, 0.6749], ["O", 0.6644, 0.8162, 0.6426], ["O", 0.8268, 0.1596, 0.9641], ["O", 0.8482, 0.6743, 0.6442], ["O", 0.1061, 0.5307, 0.7558], ["Y", 0.7299, 0.5997, 0.7443], ["Y", 0.5799, 0.8738, 0.8628], ["Y", 0.3565, 0.8266, 0.9301], ["O", 0.667, 0.328, 0.9621], ["Y", 0.5685, 0.8624, 0.7438], ["O", 0.7786, 0.0771, 0.8483], ["Y", 0.1009, 0.7357, 0.7459], ["Y", 0.1793, 0.7221, 0.8622], ["O", 0.6976, 0.6096, 0.6953], ["O", 0.8264, 0.286, 0.6943], ["O", 0.2777, 0.6343, 0.9009], ["O", 0.0179, 0.0178, 0.9633], ["O", 0.9068, 0.5523, 0.7232], ["O", 0.8594, 0.2521, 0.9065]]}, "structure_after_r2scan": {"lattice_angstrom": [[9.228, 5.328, 0.0], [-9.228, 5.328, 0.0], [0.0, 0.0, 45.144]], "sites_fractional": [["Si", 0.0017, 0.4998, 0.6087], ["Si", 0.1679, 0.8344, 0.6057], ["Si", 0.0005, 0.9981, 0.6066], ["Si", 0.1665, 0.332, 0.6083], ["Si", 0.3379, 0.6648, 0.606], ["Si", 0.3316, 0.1657, 0.606], ["Si", 0.5003, 0.4989, 0.6061], ["Si", 0.6657, 0.8284, 0.6066], ["Si", 0.4954, 0.9947, 0.6067], ["Si", 0.665, 0.3304, 0.6084], ["Si", 0.8358, 0.6668, 0.6076], ["Si", 0.8303, 0.1602, 0.6078], ["C", 0.1681, 0.6652, 0.5939], ["C", 0.3329, 0.0, 0.5923], ["C", 0.1656, 0.1661, 0.5931], ["C", 0.3326, 0.4969, 0.5928], ["C", 0.5012, 0.8319, 0.5925], ["C", 0.5008, 0.3316, 0.5934], ["C", 0.6683, 0.6641, 0.5928], ["C", 0.8329, 0.997, 0.5933], ["C", 0.6653, 0.1644, 0.5943], ["C", 0.8337, 0.4977, 0.5948], ["C", 0.0003, 0.8319, 0.5927], ["C", 0.9981, 0.3314, 0.5947], ["Si", 0.1666, 0.666, 0.5515], ["Si", 0.3332, 0.0002, 0.5509], ["Si", 0.1663, 0.1667, 0.5514], ["Si", 0.3329, 0.4991, 0.5512], ["Si", 0.5004, 0.8331, 0.5511], ["Si", 0.5004, 0.333, 0.5514], ["Si", 0.6672, 0.6663, 0.5512], ["Si", 0.8332, 0.9994, 0.5514], ["Si", 0.6665, 0.1665, 0.5518], ["Si", 0.8332, 0.4993, 0.552], ["Si", 0.9997, 0.8331, 0.5512], ["Si", 0.9995, 0.333, 0.5521], ["C", 0.1667, 0.5, 0.5374], ["C", 0.3333, 0.8333, 0.5374], ["C", 0.1667, 1.0, 0.5374], ["C", 0.3333, 0.3333, 0.5374], ["C", 0.5, 0.6667, 0.5374], ["C", 0.5, 0.1667, 0.5374], ["C", 0.6667, 0.5, 0.5374], ["C", 0.8333, 0.8333, 0.5374], ["C", 0.6667, 1.0, 0.5374], ["C", 0.8333, 0.3333, 0.5374], ["C", 0.0, 0.6667, 0.5374], ["C", 0.0, 0.1667, 0.5374], ["Si", 0.1667, 0.5, 0.4955], ["Si", 0.3333, 0.8333, 0.4955], ["Si", 0.1667, 1.0, 0.4955], ["Si", 0.3333, 0.3333, 0.4955], ["Si", 0.5, 0.6667, 0.4955], ["Si", 0.5, 0.1667, 0.4955], ["Si", 0.6667, 0.5, 0.4955], ["Si", 0.8333, 0.8333, 0.4955], ["Si", 0.6667, 1.0, 0.4955], ["Si", 0.8333, 0.3333, 0.4955], ["Si", 0.0, 0.6667, 0.4955], ["Si", 0.0, 0.1667, 0.4955], ["C", 0.1667, 0.6667, 0.4815], ["C", 0.3333, 0.0, 0.4815], ["C", 0.1667, 0.1667, 0.4815], ["C", 0.3333, 0.5, 0.4815], ["C", 0.5, 0.8333, 0.4815], ["C", 0.5, 0.3333, 0.4815], ["C", 0.6667, 0.6667, 0.4815], ["C", 0.8333, 0.0, 0.4815], ["C", 0.6667, 0.1667, 0.4815], ["C", 0.8333, 0.5, 0.4815], ["C", 0.0, 0.8333, 0.4815], ["C", 0.0, 0.3333, 0.4815], ["Si", 0.1667, 0.6667, 0.4397], ["Si", 0.3333, 0.0, 0.4397], ["Si", 0.1667, 0.1667, 0.4397], ["Si", 0.3333, 0.5, 0.4397], ["Si", 0.5, 0.8333, 0.4397], ["Si", 0.5, 0.3333, 0.4397], ["Si", 0.6667, 0.6667, 0.4397], ["Si", 0.8333, 0.0, 0.4397], ["Si", 0.6667, 0.1667, 0.4397], ["Si", 0.8333, 0.5, 0.4397], ["Si", 0.0, 0.8333, 0.4397], ["Si", 0.0, 0.3333, 0.4397], ["C", 1.0, 0.5, 0.4259], ["C", 0.1667, 0.8333, 0.4259], ["C", 0.0, 0.0, 0.4259], ["C", 0.1667, 0.3333, 0.4259], ["C", 0.3333, 0.6667, 0.4259], ["C", 0.3333, 0.1667, 0.4259], ["C", 0.5, 0.5, 0.4259], ["C", 0.6667, 0.8333, 0.4259], ["C", 0.5, 1.0, 0.4259], ["C", 0.6667, 0.3333, 0.4259], ["C", 0.8333, 0.6667, 0.4259], ["C", 0.8333, 0.1667, 0.4259], ["Si", 1.0, 0.5, 0.3839], ["Si", 0.1667, 0.8333, 0.3839], ["Si", 0.0, 0.0, 0.3839], ["Si", 0.1667, 0.3333, 0.3839], ["Si", 0.3333, 0.6667, 0.3839], ["Si", 0.3333, 0.1667, 0.3839], ["Si", 0.5, 0.5, 0.3839], ["Si", 0.6667, 0.8333, 0.3839], ["Si", 0.5, 1.0, 0.3839], ["Si", 0.6667, 0.3333, 0.3839], ["Si", 0.8333, 0.6667, 0.3839], ["Si", 0.8333, 0.1667, 0.3839], ["C", 0.1667, 0.6667, 0.37], ["C", 0.3333, 0.0, 0.37], ["C", 0.1667, 0.1667, 0.37], ["C", 0.3333, 0.5, 0.37], ["C", 0.5, 0.8333, 0.37], ["C", 0.5, 0.3333, 0.37], ["C", 0.6667, 0.6667, 0.37], ["C", 0.8333, 0.0, 0.37], ["C", 0.6667, 0.1667, 0.37], ["C", 0.8333, 0.5, 0.37], ["C", 0.0, 0.8333, 0.37], ["C", 0.0, 0.3333, 0.37], ["H", 0.1667, 0.6667, 0.3463], ["H", 0.3333, 0.0, 0.3463], ["H", 0.1667, 0.1667, 0.3463], ["H", 0.3333, 0.5, 0.3463], ["H", 0.5, 0.8333, 0.3463], ["H", 0.5, 0.3333, 0.3463], ["H", 0.6667, 0.6667, 0.3463], ["H", 0.8333, 0.0, 0.3463], ["H", 0.6667, 0.1667, 0.3463], ["H", 0.8333, 0.5, 0.3463], ["H", 0.0, 0.8333, 0.3463], ["H", 0.0, 0.3333, 0.3463], ["Si", 0.9998, 0.5006, 0.9989], ["Si", 0.166, 0.8345, 0.9994], ["Si", 0.0036, 0.0048, 0.0005], ["Si", 0.1615, 0.3322, 0.0012], ["Si", 0.3338, 0.6701, 0.0007], ["Si", 0.3342, 0.1719, 0.0], ["Si", 0.501, 0.5037, 0.0003], ["Si", 0.6679, 0.8359, 0.9996], ["Si", 0.4965, 0.9987, 0.0003], ["Si", 0.6669, 0.332, 0.9991], ["Si", 0.8337, 0.6712, 0.9994], ["Si", 0.8316, 0.1653, 0.0006], ["C", 0.166, 0.6682, 0.0135], ["C", 0.3315, 0.002, 0.0134], ["C", 0.1684, 0.17, 0.0148], ["C", 0.3322, 0.501, 0.0135], ["C", 0.5008, 0.8349, 0.0141], ["C", 0.5023, 0.3366, 0.0134], ["C", 0.6671, 0.6689, 0.0137], ["C", 0.8346, 0.0009, 0.014], ["C", 0.6647, 0.1659, 0.0137], ["C", 0.8327, 0.5017, 0.0125], ["C", 0.0008, 0.8353, 0.0135], ["C", 0.9968, 0.3341, 0.0142], ["Si", 0.1663, 0.6669, 0.0555], ["Si", 0.3326, 0.0001, 0.0555], ["Si", 0.167, 0.1671, 0.056], ["Si", 0.3331, 0.5, 0.0557], ["Si", 0.5003, 0.8336, 0.0557], ["Si", 0.5006, 0.3339, 0.0555], ["Si", 0.6669, 0.667, 0.0556], ["Si", 0.8335, 0.9999, 0.0557], ["Si", 0.6662, 0.1665, 0.0556], ["Si", 0.833, 0.5001, 0.0551], ["Si", 0.0002, 0.8335, 0.0555], ["Si", 0.9991, 0.3335, 0.0558], ["C", 0.1667, 0.5, 0.0696], ["C", 0.3333, 0.8333, 0.0696], ["C", 0.1667, 1.0, 0.0696], ["C", 0.3333, 0.3333, 0.0696], ["C", 0.5, 0.6667, 0.0696], ["C", 0.5, 0.1667, 0.0696], ["C", 0.6667, 0.5, 0.0696], ["C", 0.8333, 0.8333, 0.0696], ["C", 0.6667, 1.0, 0.0696], ["C", 0.8333, 0.3333, 0.0696], ["C", 0.0, 0.6667, 0.0696], ["C", 0.0, 0.1667, 0.0696], ["Si", 0.1667, 0.5, 0.1115], ["Si", 0.3333, 0.8333, 0.1115], ["Si", 0.1667, 1.0, 0.1115], ["Si", 0.3333, 0.3333, 0.1115], ["Si", 0.5, 0.6667, 0.1115], ["Si", 0.5, 0.1667, 0.1115], ["Si", 0.6667, 0.5, 0.1115], ["Si", 0.8333, 0.8333, 0.1115], ["Si", 0.6667, 1.0, 0.1115], ["Si", 0.8333, 0.3333, 0.1115], ["Si", 0.0, 0.6667, 0.1115], ["Si", 0.0, 0.1667, 0.1115], ["C", 0.1667, 0.6667, 0.1255], ["C", 0.3333, 0.0, 0.1255], ["C", 0.1667, 0.1667, 0.1255], ["C", 0.3333, 0.5, 0.1255], ["C", 0.5, 0.8333, 0.1255], ["C", 0.5, 0.3333, 0.1255], ["C", 0.6667, 0.6667, 0.1255], ["C", 0.8333, 0.0, 0.1255], ["C", 0.6667, 0.1667, 0.1255], ["C", 0.8333, 0.5, 0.1255], ["C", 0.0, 0.8333, 0.1255], ["C", 0.0, 0.3333, 0.1255], ["Si", 0.1667, 0.6667, 0.1673], ["Si", 0.3333, 0.0, 0.1673], ["Si", 0.1667, 0.1667, 0.1673], ["Si", 0.3333, 0.5, 0.1673], ["Si", 0.5, 0.8333, 0.1673], ["Si", 0.5, 0.3333, 0.1673], ["Si", 0.6667, 0.6667, 0.1673], ["Si", 0.8333, 0.0, 0.1673], ["Si", 0.6667, 0.1667, 0.1673], ["Si", 0.8333, 0.5, 0.1673], ["Si", 0.0, 0.8333, 0.1673], ["Si", 0.0, 0.3333, 0.1673], ["C", 1.0, 0.5, 0.1811], ["C", 0.1667, 0.8333, 0.1811], ["C", 0.0, 0.0, 0.1811], ["C", 0.1667, 0.3333, 0.1811], ["C", 0.3333, 0.6667, 0.1811], ["C", 0.3333, 0.1667, 0.1811], ["C", 0.5, 0.5, 0.1811], ["C", 0.6667, 0.8333, 0.1811], ["C", 0.5, 1.0, 0.1811], ["C", 0.6667, 0.3333, 0.1811], ["C", 0.8333, 0.6667, 0.1811], ["C", 0.8333, 0.1667, 0.1811], ["Si", 1.0, 0.5, 0.2231], ["Si", 0.1667, 0.8333, 0.2231], ["Si", 0.0, 0.0, 0.2231], ["Si", 0.1667, 0.3333, 0.2231], ["Si", 0.3333, 0.6667, 0.2231], ["Si", 0.3333, 0.1667, 0.2231], ["Si", 0.5, 0.5, 0.2231], ["Si", 0.6667, 0.8333, 0.2231], ["Si", 0.5, 1.0, 0.2231], ["Si", 0.6667, 0.3333, 0.2231], ["Si", 0.8333, 0.6667, 0.2231], ["Si", 0.8333, 0.1667, 0.2231], ["C", 0.1667, 0.6667, 0.2371], ["C", 0.3333, 0.0, 0.2371], ["C", 0.1667, 0.1667, 0.2371], ["C", 0.3333, 0.5, 0.2371], ["C", 0.5, 0.8333, 0.2371], ["C", 0.5, 0.3333, 0.2371], ["C", 0.6667, 0.6667, 0.2371], ["C", 0.8333, 0.0, 0.2371], ["C", 0.6667, 0.1667, 0.2371], ["C", 0.8333, 0.5, 0.2371], ["C", 0.0, 0.8333, 0.2371], ["C", 0.0, 0.3333, 0.2371], ["H", 0.1667, 0.6667, 0.2608], ["H", 0.3333, 0.0, 0.2608], ["H", 0.1667, 0.1667, 0.2608], ["H", 0.3333, 0.5, 0.2608], ["H", 0.5, 0.8333, 0.2608], ["H", 0.5, 0.3333, 0.2608], ["H", 0.6667, 0.6667, 0.2608], ["H", 0.8333, 0.0, 0.2608], ["H", 0.6667, 0.1667, 0.2608], ["H", 0.8333, 0.5, 0.2608], ["H", 0.0, 0.8333, 0.2608], ["H", 0.0, 0.3333, 0.2608], ["O", 0.173, 0.8405, 0.642], ["O", 0.7405, 0.5315, 0.9131], ["O", 0.3488, 0.6642, 0.6424], ["Y", 0.4109, 0.1293, 0.8599], ["Y", 0.7149, 0.74, 0.9283], ["O", 0.5236, 0.6347, 0.7522], ["O", 0.328, 0.1675, 0.6425], ["O", 0.4004, 0.3418, 0.8415], ["O", 0.7405, 0.7664, 0.8693], ["O", 0.7588, 0.0639, 0.7513], ["O", 0.5674, 0.9106, 0.9097], ["O", 0.4174, 0.6433, 0.8442], ["O", 0.1793, 0.0347, 0.8452], ["Y", 0.6486, 0.3358, 0.8028], ["O", 0.0501, 0.274, 0.726], ["O", 0.1482, 0.328, 0.965], ["O", 0.918, 0.7977, 0.7505], ["O", 0.2263, 0.1253, 0.7581], ["Y", 0.3093, 0.4931, 0.9372], ["Y", 0.8318, 0.4984, 0.6757], ["O", 0.0077, 0.0217, 0.6978], ["Y", 0.2025, 0.6898, 0.6702], ["Y", 0.786, 0.0674, 0.7995], ["O", 0.8212, 0.144, 0.6444], ["O", 0.4364, 0.1277, 0.8031], ["Y", 0.1816, 0.0162, 0.9333], ["O", 0.4438, 0.144, 0.9085], ["O", 0.1364, 0.8073, 0.7006], ["Y", 0.9634, 0.6279, 0.9324], ["Y", 0.0975, 0.4655, 0.8022], ["Y", 0.9885, 0.166, 0.932], ["Y", 0.4211, 0.1262, 0.746], ["Y", 0.6856, 0.5367, 0.8675], ["Y", 0.9968, 0.0461, 0.7459], ["O", 0.8495, 0.3082, 0.8004], ["O", 0.6372, 0.3248, 0.7538], ["O", 0.3922, 0.9082, 0.854], ["O", 0.0885, 0.4341, 0.8516], ["O", 0.564, 0.8513, 0.7961], ["O", 0.9378, 0.6377, 0.8647], ["O", 0.0021, 0.5057, 0.9627], ["Y", 0.2678, 0.4646, 0.7368], ["O", 0.6711, 0.8354, 0.9636], ["O", 0.4858, 0.9899, 0.964], ["Y", 0.8719, 0.3267, 0.7403], ["O", 0.4828, 0.9838, 0.6425], ["O", 0.6644, 0.5436, 0.7988], ["O", 0.6577, 0.3171, 0.8531], ["Y", 0.4742, 0.332, 0.6733], ["O", 0.6399, 0.8824, 0.6974], ["Y", 0.8501, 0.2898, 0.8609], ["Y", 0.0045, 0.2194, 0.6769], ["O", 0.1623, 0.331, 0.6444], ["O", 0.2026, 0.2816, 0.9087], ["O", 0.002, 0.9938, 0.6431], ["Y", 0.5189, 0.3539, 0.9331], ["O", 0.3384, 0.183, 0.9636], ["Y", 0.822, 0.8316, 0.6737], ["O", 0.009, 0.5134, 0.6462], ["O", 0.8387, 0.6834, 0.9626], ["O", 0.3678, 0.9003, 0.7552], ["Y", 0.3003, 0.4383, 0.8697], ["O", 0.0019, 0.1095, 0.7951], ["O", 0.4915, 0.5224, 0.9023], ["O", 0.6612, 0.3303, 0.646], ["O", 0.4347, 0.127, 0.6977], ["O", 0.9562, 0.9414, 0.9109], ["O", 0.3265, 0.6588, 0.7073], ["Y", 0.3791, 0.8881, 0.8049], ["O", 0.1771, 0.6924, 0.8125], ["O", 0.37, 0.4144, 0.7009], ["O", 0.2751, 0.423, 0.7891], ["Y", 0.658, 0.1323, 0.9335], ["O", 0.3345, 0.6734, 0.9642], ["Y", 0.4847, 0.6403, 0.6769], ["Y", 0.6336, 0.0818, 0.6756], ["O", 0.1652, 0.8343, 0.962], ["O", 0.4986, 0.4978, 0.6422], ["Y", 0.9868, 0.8669, 0.8688], ["Y", 0.4963, 0.6019, 0.8019], ["Y", 0.2314, 0.1873, 0.8058], ["O", 0.5003, 0.5086, 0.9633], ["O", 0.1545, 0.8262, 0.9028], ["Y", 0.1869, 0.9992, 0.674], ["O", 0.6627, 0.8138, 0.6427], ["O", 0.8264, 0.1578, 0.9644], ["O", 0.8461, 0.6726, 0.6441], ["O", 0.0922, 0.5209, 0.7561], ["Y", 0.7157, 0.5857, 0.7442], ["Y", 0.5811, 0.8562, 0.8646], ["Y", 0.3489, 0.8237, 0.93], ["O", 0.6604, 0.3174, 0.9623], ["Y", 0.5451, 0.8471, 0.7419], ["O", 0.7412, 0.0679, 0.8463], ["Y", 0.0844, 0.7248, 0.7439], ["Y", 0.1753, 0.6832, 0.8631], ["O", 0.6846, 0.595, 0.6947], ["O", 0.8222, 0.284, 0.6939], ["O", 0.2617, 0.6164, 0.9024], ["O", 0.0218, 0.0205, 0.9645], ["O", 0.8875, 0.5396, 0.7243], ["O", 0.853, 0.2322, 0.9052]]}, "definitions": "The barrier for holes is the channel's valence edge less the insulator's, and that for electrons is the insulator's conduction edge less the channel's. By our own rule, the glass's valence edge passes over one filled level for every 20 anions, which in oxides usually puts it 0.2 to 0.7 eV under the highest, and with nitrogen can put it further. Its conduction edge passes over up to as many empty levels that are spread over fewer than ten atoms.", "notes_on_the_results": {"known_limit": "Against 12 measured cases on GaN and SiC, ten of this method's conduction edges were within about 0.8 eV, as often high as low. MgO's was about 3 eV too low, and that of an oxide of Al and Ti 1.5 eV too high. So a change in the barrier for electrons between insulators was no better than predicting none. "}, "run_times": ["r²SCAN and HSE06 on the channel's crystal (8 atoms): 8 s on 16 vCPUs (Intel Xeon).", "melt, quench and vibrations of the glass with PET-MAD, 6 runs (100 atoms): 794 to 1,457 s each on 4 vCPUs (AMD EPYC, Intel Xeon).", "r²SCAN relaxation of the glass in the DFT code, 6 runs (100 atoms): 71 to 793 s each on 16 vCPUs (AMD EPYC, Intel Xeon).", "levels of the glass in the DFT code, once with HSE06 and twice with dielectric-dependent PBE0, 6 runs (100 atoms): 268 to 374 s each on 16 vCPUs (AMD EPYC, Intel Xeon).", "melt and quench of the insulator on the channel with PET-MAD, 10 runs (270 atoms): 804 to 2,612 s each on 16 vCPUs (AMD EPYC, Intel Xeon).", "r²SCAN relaxation of the stack in the DFT code, 10 runs (366 atoms): 204 to 384 s each on 16 vCPUs (AMD EPYC, Intel Xeon)."]}